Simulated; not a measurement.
{"formula": "GeSeS", "space_group": "P2_1/c", "property": "doping limits", "method": {"name": "r²SCAN+rVV10 supercells of the charged native defects, at one k-point, corrected for their size, and set against HSE06's band edges", "program": "VASP 6.6.1, with our DFT code for the band edges and the permittivity, and pydefect 0.10.1 for the correction", "known_error": "Where two crystals' limits differed by 0.75 eV or more, the one with the lower value had reached the higher measured carrier density in 26 of 26 p-type pairs, mostly against three oxides, and 36 of 47 n-type ones, and in wide gaps the limits can be too hopeful by 0.7 eV or more."}, "notes": ["The limits are from vacancies of Ge, Se and S; interstitial Ge, Se and S; the antisites S on Ge, Se on Ge, Ge on S and Ge on Se. Net charges are in brackets, with any spin. With its electrons paired, each is taken at its usual charges. Unpaired electrons are tried where one of those states has a level for them. A listed state needn't be the defect's stable one anywhere in the gap, and at a high charge may include carriers that the host traps beside it. The supercell has 48 atoms, and its images lie 11.5 Å apart. There, at one mean-value k-point, away from Γ, VASP relaxed 31 defect structures with PBEsol, and then, with r²SCAN+rVV10, each defect's best at each charge that it held. A relaxation stops, often at its first step in the second functional, once it is predicted to gain under 4 meV more in the first or 8 meV in the second, and that gain is counted. One that runs out of steps may have up to 50 meV left. The size correction (after Kumagai and Oba) uses a static permittivity of 5.7 to 8.2 by axis.", "A limit is the Fermi level at which the first of these native defects costs nothing, and says nothing of whether a dopant dissolves or is shallow.", "The remaining notes are on the crystal's structure and ground state.", "The gap in r²SCAN+rVV10 is typically 20 to 30% too narrow, by our tests."], "caution": "Some of these results are doubtful; see the notes after them.", "structure": {"cell": {"a": 6.207, "b": 8.434, "c": 5.989, "beta": 99.86}, "sites": [["Ge", "4e", 0.1269, 0.1388, 0.1275], ["Se", "4e", 0.2529, 0.6076, 0.5073], ["S", "4e", 0.2533, 0.1385, 0.4985]], "relaxed_in": "r²SCAN+rVV10", "starting_structure": "a calculated one, made by putting other elements into a structure from the Materials Project or the Crystallography Open Database and relaxing it with the learned potential PET-OMat"}, "values": {"host_band_gap_eV": 2.61, "p_type_limit_above_valence_band_eV": -0.04, "n_type_limit_below_conduction_band_eV": -0.15, "growth_for_these_limits": "the best for each doping"}, "ground_state": {"method": "r²SCAN+rVV10", "program": "our DFT code", "energy_above_hull_meV_per_atom": 7, "magnetic_order": "none"}, "notes_on_the_results": {"notes": ["Aligned by the mean electrostatic potential, HSE06's valence-band top lies 0.32 eV below r²SCAN+rVV10's, and its conduction-band bottom 0.32 eV above r²SCAN+rVV10's, whose gap is 1.97 eV with the supercell's settings. The chemical potentials are bounded by the crystal's competing phases, calculated in our DFT code with r²SCAN+rVV10 at 0 K. Any lower form of its own formula is ignored. These energies put the crystal 7 meV per atom above its competing phases of other formulas, which is within the functional's error, so it is taken as level with them, which narrows the chemical potentials' range or fixes them.", "p-type limit: −0.04 eV, counted from the valence-band top into the gap, and so inside the band. Only with the Fermi level there would interstitial Ge (2+) and Se on Ge (2+) cost nothing. In a gap this wide, the error in that edge leaves it open whether p-type doping is hindered. This is with chemical potentials, counted from the elements at 0 K, of −0.90 eV for Ge, 0.00 eV for Se and −0.15 eV for S, in equilibrium with elemental Se, solid GeS₂ from the Materials Project and solid GeSe₂ from the Materials Project.", "In that growth, with the Fermi level at the valence-band top, the formation energies, in the order in which the donors would pin it, are 0.09 eV for interstitial Ge (2+), 0.09 eV for Se on Ge (2+), 0.53 eV for S on Ge (2+), 0.98 eV for interstitial Ge (3+, spin 1/2), 0.73 eV for the S vacancy (2+), 0.86 eV for the Se vacancy (2+), 2.30 eV for interstitial Ge (4+), 1.04 eV for Se on Ge (+, spin 1/2), 1.29 eV for S on Ge (+, spin 1/2), 1.52 eV for the Se vacancy (+, spin 1/2), 1.97 eV for interstitial Ge (+, spin 1/2) and 2.05 eV for the S vacancy (+, spin 1/2). Where a defect costs more at a greater charge, by these energies it never takes that charge with the Fermi level in the gap. Interstitial Ge (2+) has 3 S at 2.55 to 2.94 Å and 3 Se at 2.75 to 3.03 Å.", "n-type limit: −0.15 eV, counted from the conduction-band bottom into the gap, and so inside the band. Only with the Fermi level there would the S vacancy (2−) cost nothing. In a gap this wide, the error in that edge leaves it open whether n-type doping is hindered. This is in the same growth.", "In that growth, with the Fermi level at the conduction-band bottom, the formation energies, in the order in which the acceptors would pin it, are 0.30 eV for the S vacancy (2−), 1.12 eV for the Ge vacancy (4−), 0.63 eV for the Se vacancy (2−), 1.05 eV for Ge on Se (2−), 1.06 eV for interstitial Se (2−), 0.68 eV for the S vacancy (−, spin 1/2), 1.53 eV for Ge on S (2−), 1.79 eV for interstitial S (2−), 1.18 eV for the Se vacancy (−, spin 1/2), 1.67 eV for interstitial S (−, spin 1/2) and 2.00 eV for Ge on Se (−, spin 1/2). Where a defect costs more at a greater charge, by these energies it never takes that charge with the Fermi level in the gap. Around the S vacancy (2−), its 2 nearest Ge (at first 2.23 Å away) move by 0.2 to 0.4 Å inwards.", "HSE06 often falls short in a gap this wide. DD-RSH-CAM, a hybrid whose exact exchange follows the crystal's screening in r²SCAN, puts the band edges 3.2 eV apart, by our DFT code and without spin–orbit coupling. With its edges in place of HSE06's, the same defects would give an n-type limit of 0.18 eV. In our tests on four oxides and nitrides, published n-type limits lay within about 0.2 eV of DD-RSH-CAM's, and three p-type ones between the two hybrids'.", "The Ge vacancy (3−), interstitial Se (−) and Ge on S (−) are left out, since each doesn't hold that charge here, and gives electrons to the conduction band or to distant atoms. Whether a defect holds a charge was tested only in PBEsol or r²SCAN, so a state that is left out might be held with the Fermi level between r²SCAN's band edge and HSE06's. The n-type limit lies beyond r²SCAN's own band edge, so such a state could pin the Fermi level sooner. A hole or an electron in a wide orbital that is made of a band's own states is taken to move with that band's edge from r²SCAN to HSE06. The formation energies above include that change, which is 0.64 eV for interstitial Ge (4+), 0.32 eV for interstitial Ge (3+, spin 1/2) and 0.32 eV for interstitial Ge (+, spin 1/2)."]}, "run_times": {"this_property": ["Our DFT code, r²SCAN single point, 2 runs (12 atoms): 9 s (36 k-points) and 17 s (126 k-points) on 4 vCPUs (AMD EPYC).", "Our DFT code, r²SCAN single point with band energies, 2 runs (12 atoms, 36 k-points): 8 s (bands at 56 k-points) and 12 s (bands at 95 k-points) on 16 vCPUs (AMD EPYC).", "Our DFT code, r²SCAN single point with band energies, 3 runs (12 atoms): from 13 s (36 k-points, bands at 30 k-points) to 17 s (60 k-points, bands at 4 k-points) on 4 vCPUs (AMD EPYC), summing to 46 s.", "Our DFT code, HSE06 single point with band energies (12 atoms, 45 k-points, bands at 6 k-points): 2.6 min on 16 vCPUs (AMD EPYC).", "Our DFT code, r²SCAN DFPT Γ-point phonons, permittivity and Born charges with their ground state (12 atoms, 60 k-points, further k-points of its own for the field's response): 53 s on 16 vCPUs (AMD EPYC).", "pydefect, finite-size charge corrections, 54 runs: 2 to 3 s each on 4 vCPUs, summing to 2.1 min.", "Our DFT code, r²SCAN DFPT permittivity and Born charges with their ground state (12 atoms, 60 k-points, further k-points of its own for the field's response): 31 s on 16 vCPUs (AMD EPYC).", "Our DFT code, RPA@r²SCAN dielectric matrix at one q-point with its ground state (12 atoms, 2 k-points, 1,289 empty bands, 150 eV screening cutoff): 28 s on 16 vCPUs (AMD EPYC).", "Our DFT code, DD-RSH-CAM single point (12 atoms, 45 k-points): 2.5 min on 16 vCPUs (AMD EPYC).", "Our DFT code, DD-RSH-CAM's screened stand-in single point with band energies (12 atoms, 45 k-points, bands at 6 k-points): 4.2 min on 16 vCPUs (AMD EPYC).", "Its runs, timed or not, include those on the perfect crystal, and any on an element, but not those behind its hull of competing phases."]}}